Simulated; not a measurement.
{"formula": "CaMgNi4", "space_group": "F-43m", "property": "optical response and colour of a metal", "method": {"name": "r²SCAN", "program": "dft", "known_error": "In our tests on 21 metals, its reflectance near 633 nm missed the measured one by 4 percentage points in the median, but by 19 to 28 in copper, TiN and AuAl₂, and in an earlier test by 38 in VN."}, "notes": ["The spectrum is that of independent particles, without local fields or spin–orbit coupling. The free electrons' damping isn't calculated, but taken as 0.1 eV. The transitions between bands are smeared by 0.1 eV, and their lifetimes, which would smooth peaks and dips, are left out.", "A reflectance is a flat surface's at normal incidence, and the colour is that of its mirror reflection in daylight. They and ε are means over polarisations. The film is free-standing and has that mean ε, and the sunlight is AM1.5G. The sphere is far smaller than the wavelength, and a value for a range is a mean over photon energy.", "These are the figures of the magnetic order that is given, and can change much with that order. The plasma energy and colour can be far off if the moments are false.", "The lowest plasmon is taken as the first energy at which ε₁ rises through zero with an ε₂ under 2, or under 5 if that zero is sharp. The strongest peak of energy loss can lie far higher. Over 8 eV ε₁ often grazes zero, so the plasmon can be many eV wide, and another zero could have counted. Its energy hasn't been tested against measurement."], "caution": "The crystal's structure or ground state is in some doubt; see the notes after the results.", "values": {"unscreened_plasma_energy_of_free_electrons_eV": 3.36, "lowest_plasmon_eV": 8.77, "interband_onset_eV": null, "reflectance_percent": {"450 nm": 50, "550 nm": 62, "633 nm": 64, "650 nm": 64}, "permittivity_at_633_nm": {"ε1": -9.1, "ε2": 17}, "interband_ε2": {"0.5 eV": 89, "0.75 eV": 63, "1 eV": 47, "1.25 eV": 33, "1.5 eV": 27, "2 eV": 16, "3 eV": 8.2, "5 eV": 6.1}, "plasmonic_quality_−ε1/ε2_at_633_nm": 0.55, "colour_CIELAB": {"L*": 83, "a*": -2, "b*": 10, "C*": 10}, "sunlight_absorbed_by_an_opaque_piece_percent": 35, "daylight_through_a_10_nm_film_percent": 30, "absorption_of_a_small_sphere_in_water_um2_per_um3": {"400 to 700 nm": 24, "700 to 1350 nm": 4.4}, "mean_interband_ε2_from_800_to_2500_nm": 49}, "structure": {"cell": {"a": 6.946}, "sites": [["Ca", "4a", 0, 0, 0], ["Mg", "4c", 0.25, 0.25, 0.25], ["Ni", "16e", 0.6242, 0.6242, 0.6242]], "relaxed_in": "r²SCAN", "starting_structure": "a calculated one from the Materials Project"}, "ground_state": {"method": "r²SCAN", "program": "dft", "energy_above_hull_meV_per_atom": 7, "magnetic_order": "ferromagnetic"}, "notes_on_the_results": {"notes": ["The mean ε₁ first rises through zero at 4.28 eV, but with an ε₂ of 7.0 that is too damped to count as a plasmon. The lowest zero that is sharp, or has little loss, is the plasmon at 8.77 eV.", "Up to 8 eV, the mean ε₂ of the transitions between bands has a local peak of 9.2 at 4.5 eV. It is already over 1 at 0.3 eV, the lowest energy that is looked at, so no onset is given. A clear window, in which it stays under 1 just above the plasmon, is looked for only where the plasmon lies under 5 eV.", "Between 0.5 and 5 eV, a small sphere of it in water absorbs with its most prominent peak at 4.06 eV, where its cross-section for each volume is 62 μm² per μm³ and ε is −1.6 + 6.5i. By 5 eV that cross-section has risen further, to 85. The sphere's plasmon needs ε₁ near −3.5 and a small ε₂.", "The remaining notes are on the crystal's structure and ground state.", "DFT often gives a metal weak moments that the real one lacks, so this one's may not be real."]}, "run_times": {"this_property": ["r²SCAN single point with independent-particle optics (6 atoms, 1,024 k-points, 52 empty bands, spin-polarised): 5.8 min on 4 vCPUs (AMD EPYC)."]}}